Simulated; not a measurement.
{"formula": "Ca3ZrSi2O9", "space_group": "P2_1/c", "property": "relaxed structure and ground state", "method": {"name": "r²SCAN0", "program": "dft", "in_general": "The crystal is relaxed with density functional theory in a plane-wave PAW code, using r²SCAN0, a hybrid of r²SCAN with a quarter of exact exchange, with spin. DFT starts from a learned potential's guess (PET-MAD or PET-OMat) where that lies near the starting structure, and from the starting structure too where the guess goes far. A few collinear magnetic orders are tried wherever a moment survives, and the relaxation keeps the starting symmetry unless such an order lowers it. All this is at 0 K, for perfectly ordered crystals, without zero-point energy, spin–orbit coupling, a Hubbard U or long-range dispersion forces. Here r²SCAN relaxes each crystal first and searches its magnetic orders. r²SCAN0 then relaxes it again on a coarser k-mesh, and its energy is corrected to the usual mesh by the change that r²SCAN shows between the two. In HSE06, where we tested it, that leaves an error of about 2 meV per atom in an insulator, and up to 20 in a metal. Where both functionals give a crystal no moments and a gap of over 0.15 eV, and r²SCAN shows that the coarser mesh displaces its structure, that is corrected in the same way."}, "structure": {"cell": {"a": 7.345, "b": 10.134, "c": 10.391, "beta": 91.11}, "sites": [["Ca", "4e", 0.1184, 0.1718, 0.0878], ["Ca", "4e", 0.3649, 0.079, 0.3871], ["Ca", "4e", 0.3729, 0.6952, 0.4007], ["Zr", "4e", 0.1226, 0.5637, 0.1152], ["Si", "4e", 0.1677, 0.6235, 0.6836], ["Si", "4e", 0.402, 0.1354, 0.8085], ["O", "4e", 0.0857, 0.0041, 0.2535], ["O", "4e", 0.0943, 0.1109, 0.5107], ["O", "4e", 0.1069, 0.7361, 0.2429], ["O", "4e", 0.1419, 0.6185, 0.5315], ["O", "4e", 0.3063, 0.4996, 0.2628], ["O", "4e", 0.3416, 0.6082, 0.0158], ["O", "4e", 0.3562, 0.2351, 0.2243], ["O", "4e", 0.3793, 0.1683, 0.9575], ["O", "4e", 0.3833, 0.6065, 0.7263]], "relaxed_in": "r²SCAN0", "starting_structure": "a measured one from the Crystallography Open Database", "before_relaxation": {"space_group": "P2_1/c", "cell": {"a": 7.36, "b": 10.177, "c": 10.451, "beta": 90.87}, "sites": [["Ca", "4e", 0.1198, 0.1744, 0.0884], ["Ca", "4e", 0.3699, 0.0807, 0.3845], ["Ca", "4e", 0.3753, 0.693, 0.4006], ["Zr", "4e", 0.1245, 0.5629, 0.1148], ["Si", "4e", 0.166, 0.624, 0.6811], ["Si", "4e", 0.4, 0.135, 0.8074], ["O", "4e", 0.0825, 0.0033, 0.2541], ["O", "4e", 0.0976, 0.1113, 0.5056], ["O", "4e", 0.1069, 0.7366, 0.2432], ["O", "4e", 0.1391, 0.6206, 0.531], ["O", "4e", 0.3119, 0.501, 0.2603], ["O", "4e", 0.3404, 0.609, 0.0117], ["O", "4e", 0.3557, 0.2356, 0.2253], ["O", "4e", 0.3791, 0.1636, 0.9566], ["O", "4e", 0.3824, 0.6058, 0.7243]]}}, "values": {"volume_Å3_per_atom": 12.89, "density_g_per_cm3": 3.54, "formation_energy_eV_per_atom": -3.455, "band_gap_eV": 7.54, "least_direct_gap_eV": 7.71, "magnetic_order": "none"}, "measured": ["Measured at an unlisted temperature: a = 7.360 Å, b = 10.177 Å, c = 10.451 Å and β = 90.87° (Journal of Solid State Chemistry, 1995; COD 9012205). The relaxed volume is 1.2% smaller. In the measured cell, the relaxed fractional coordinates put every atom within 0.06 Å of its measured place."], "notes_on_the_results": {"notes": ["Relaxed Ca₃ZrSi₂O₉: space group P2_1/c, 60 atoms in the primitive cell, 12.89 Å³ per atom, 3.54 g/cm³", "Neighbours: Ca1 has 7 O (6 at 2.32 to 2.52 and 1 at 3.00 Å). Ca2 has 8 O (7 at 2.32 to 2.67 and 1 at 3.01 Å) and 1 Si at 3.02 Å. Ca3 has 7 O at 2.33 to 2.71 Å. Zr has 6 O at 1.98 to 2.20 Å [ZrO₆ octahedron, uneven bonds, angles 78 to 104°]. Si1 and Si2 have 4 O at 1.59 to 1.65 Å [SiO₄ tetrahedron, angles 99 to 117°]. O1 and O3 have 1 Si at 1.61 to 1.62 Å, 1 Zr at 2.16 to 2.20 Å (Si–O–Zr 117 to 142°) and 2 Ca at 2.43 to 2.57 Å. O2 has 2 Zr at 2.08 and 2.10 Å (101° apart) and 2 Ca at 2.35 and 2.41 Å. O4 has 1 Si at 1.59 Å and 3 Ca (1 at 2.32, 1 at 2.33 and 1 at 3.00 Å). O5 has 1 Si at 1.61 Å, 1 Zr at 2.12 Å (Si–O–Zr 138°) and 2 Ca at 2.49 and 3.01 Å. O6 has 1 Zr at 1.98 Å and 3 Ca (1 at 2.33, 1 at 2.34 and 1 at 2.38 Å). O7 has 1 Si at 1.61 Å and 3 Ca (2 at 2.32 and 1 at 2.43 Å). O8 has 1 Si at 1.60 Å and 3 Ca (1 at 2.34, 1 at 2.37 and 1 at 2.67 Å). O9 has 2 Si at 1.65 Å (147° apart) and 2 Ca at 2.52 and 2.71 Å. The shortest Si–Si distance is 3.16 Å, Zr–Zr 3.24 Å, Zr–Si 3.26 Å, Ca–Zr 3.32 Å and Ca–Ca 3.44 Å.", "Formation energy: −3.455 eV per atom, from fcc Ca (space group Fm-3m), ω-Zr (space group P6/mmm; r²SCAN0 puts this form 18 meV per atom lower than hcp Zr), Si (space group Fd-3m) and O₂ molecules.", "Magnetism: no moments.", "r²SCAN had relaxed the crystal to 13.04 Å³ per atom.", "Band gap (r²SCAN0): 7.54 eV, indirect, from a point near k = (0.5, 0.26, 0) to Γ. The least direct gap is 7.71 eV, at Γ. On this structure r²SCAN's gap is 5.31 eV, and its least direct gap is 5.38 eV. Here k is in the reciprocal axes of the conventional cell."]}, "run_times": {"this_calculation": ["The learned potential PET-MAD, first guess at the structure, which DFT may not use (60 atoms): 19 s on 4 vCPUs (AMD EPYC).", "r²SCAN single point, 3 runs (60 atoms): from 29 s (12 k-points, spin-polarised) to 46 s (54 k-points) on 16 vCPUs, summing to 1.9 min.", "r²SCAN single point (60 atoms, 6 k-points): 13 s on 4 vCPUs (AMD EPYC).", "r²SCAN relaxation (60 atoms, 12 k-points, 6 steps): 25 s on 16 vCPUs (AMD EPYC).", "r²SCAN0 relaxation (60 atoms, 6 k-points, 7 steps): 1.8 min on 16 vCPUs (AMD EPYC).", "r²SCAN single point with band energies, 2 runs (60 atoms, 12 k-points): 17 s (bands at 15 k-points) and 35 s (bands at 60 k-points) on 16 vCPUs (AMD EPYC).", "r²SCAN0 single point with band energies (60 atoms, 12 k-points, bands at 3 k-points): 58 s on 32 vCPUs (AMD EPYC).", "Together these used 1.9 vCPU-hours."]}}